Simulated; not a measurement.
{"material": "amorphous SiO₂/largely crystalline HfO₂ with an oxide layer of 50% In and 50% Zr", "family": "dipole layers between amorphous silica and largely crystalline hafnia", "design": {"dopant": "Zr", "codopant": "In", "share": 50}, "added_cations_1e14_per_cm2": {"In": 3.63, "Zr": 3.63}, "method": "Learned potentials made this structure. NEP89 quenched the two films, and PET-MAD relaxed them, and then, with every mass set to 25 u, melted the middle of the stack at 5000 K, held it at 3200 K for 4.5 ps, cooled it to 1400 K in 9 ps and then to 100 K, and relaxed it. r²SCAN at 500 eV (PAW, Γ point, dipole correction) then relaxed it for up to 12 steps, towards 0.12 eV/Å. Atoms tagged 0 stayed where the potentials put them, and those tagged 2 moved as one body. The undoped stacks' and crystalline oxides' values were calculated beforehand in the DFT code, with the same PAW files. A threshold shift is the vacuum step of a blank, which is the same stack with a layer of HfO₂, less this stack's.", "check_against_measurements": "This method missed its check: for six elements, differences between mean shifts were 0.32 V off, where 0.25 was allowed and predicting no change gives 0.44. That supports a large change's direction, and not its size. The other quantities are unchecked. No measured shift was compared for In. No measured shift was compared for Zr.", "limits": "There is no silicon channel, gate metal or fixed charge, and the layer was put at the interface by hand. The potentials have no explicit long-range electrostatics. PET-MAD's energies favour large dipoles more than r²SCAN's do, so it probably exaggerates differences between layers. The slab's free faces can set its gap. The melt's height is fixed by an assumed volume for each oxide, which the added thickness mostly repeats.", "note": "This is one small glass. Its step scatters from glass to glass by 0.6 to 1.2 V, depending on the layer, so only the mean of many is a prediction. A state's shares are as the DFT code divides it among the atoms, and another division would give other shares.", "zero_of_the_shifts": "The blank only adds HfO₂ to HfO₂, which should shift nothing, yet its vacuum step lies 0.26 ± 0.05 V from that of the stack with no layer, for an unknown cause. So the zero of these shifts is unsure by about that much, and those from the blank were mostly more negative than the measured ones. This layer's mean shift is negative from the blank and positive from the stack with no layer, so the calculation doesn't show which way it moves a threshold.", "threshold_shift_of_all_cells_V": {"mean": -0.121, "standard_error": 0.066, "cells": 128, "mean_from_the_stack_with_no_layer": 0.144}, "r2SCAN": {"vacuum_step_hafnia_less_silica_eV": -1.3, "slab_gap_eV": 3.329, "highest_filled_state_shares": {"O": 0.96, "Si": 0.0, "Hf": 0.04, "Zr": 0.0, "In": 0.0}, "lowest_empty_state_shares": {"O": 0.49, "Si": 0.0, "Hf": 0.16, "Zr": 0.01, "In": 0.33}, "threshold_shift_V": 0.332, "largest_force_left_eV_per_angstrom": 0.092, "dopants": {"In": {"effective_coordination_number": 4.91, "oxygen_bond_angstrom": 2.145, "share_of_its_oxygens_on_Si": 0.26, "share_of_its_oxygens_on_Hf": 0.68}, "Zr": {"effective_coordination_number": 5.2, "oxygen_bond_angstrom": 2.085, "share_of_its_oxygens_on_Si": 0.18, "share_of_its_oxygens_on_Hf": 0.77}}, "Si_O_Si_bridges": 43, "oxygens_on_one_Si": 10, "O_O_bonds": 0}, "structure_from_the_learned_potentials": {"cell_angstrom": [10.5, 10.5, 29.0], "elements": "O O O Si O O Si O O Si Si Si O O Si Si O Si O Si O Si Si Si O O Si O Si O O O Si Si O O Si O O Si O O Si O O O O O O O O O O Si O Si Si O O Si O O O O O O O O Si O O O O Hf Hf O O O O O O O O Hf Hf O O Hf O O O Hf O O O O Hf Hf O O O O Hf O Hf O O O Hf O Hf Hf O O O O O Hf Hf Hf O O O Hf Hf O O Hf O Hf O O O Hf O Hf O O O O Hf O Hf O Zr O O In O In O O In Zr O O In Zr O O O O Zr O O O", "tags": "0110111100111100010000100000110111010111101111010000110011100111100010102121122122212112121111111122221112222122121112211221221112222211211222111111111111111111111111", "positions_angstrom": [[9.99, 1.163, 5.294], [7.218, 0.67, 11.242], [6.848, 2.026, 16.257], [6.334, 0.602, 7.084], [10.327, 8.162, 9.227], [6.795, 7.221, 12.567], [7.036, 0.84, 12.855], [0.284, 9.05, 11.59], [8.33, 4.993, 7.787], [7.31, 4.896, 9.051], [0.089, 1.53, 9.096], [4.478, 9.068, 9.616], [8.261, 9.022, 10.41], [0.174, 2.705, 10.203], [10.016, 8.405, 7.675], [2.273, 7.023, 6.904], [2.165, 5.665, 6.006], [6.076, 7.043, 11.108], [5.89, 4.426, 8.37], [10.462, 2.546, 6.083], [2.137, 4.033, 8.076], [7.879, 7.685, 5.861], [3.216, 5.958, 11.805], [8.198, 4.75, 6.17], [9.816, 9.944, 7.174], [5.176, 10.099, 6.532], [4.969, 8.501, 6.754], [7.59, 0.715, 6.066], [1.859, 0.807, 12.746], [6.916, 6.234, 9.948], [8.616, 7.689, 7.298], [0.401, 1.428, 12.984], [9.868, 4.108, 10.432], [9.663, 8.226, 10.703], [2.608, 6.528, 8.429], [8.278, 3.989, 10.007], [9.007, 10.452, 5.849], [9.786, 4.248, 12.063], [2.582, 5.049, 10.616], [7.866, 0.009, 9.878], [2.854, 8.954, 9.948], [3.49, 7.952, 6.31], [1.388, 8.424, 12.614], [5.516, 8.558, 10.745], [9.254, 0.738, 9.519], [2.897, 1.778, 13.513], [8.546, 9.016, 5.097], [9.553, 1.935, 15.54], [6.987, 0.029, 8.449], [0.841, 7.789, 6.953], [8.214, 6.169, 5.327], [1.482, 3.083, 5.723], [4.74, 6.178, 11.353], [4.377, 1.656, 14.12], [6.249, 7.796, 6.016], [5.566, 3.624, 6.972], [1.878, 5.222, 9.175], [2.177, 3.83, 18.268], [1.414, 0.58, 8.963], [2.477, 4.132, 6.491], [10.492, 2.224, 7.666], [5.426, 0.912, 13.154], [2.406, 0.847, 11.244], [4.254, 0.217, 9.396], [9.421, 6.866, 11.492], [5.664, 2.043, 7.284], [4.088, 3.887, 6.343], [4.992, 8.235, 8.343], [2.653, 0.089, 9.863], [6.736, 4.058, 5.923], [0.268, 5.187, 9.564], [9.41, 3.754, 5.74], [3.596, 0.403, 21.889], [4.047, 9.259, 16.164], [2.184, 5.659, 22.374], [6.357, 6.046, 15.448], [0.645, 4.408, 14.286], [8.804, 2.161, 23.854], [8.806, 9.157, 23.855], [5.085, 8.935, 19.769], [1.068, 0.41, 22.088], [6.32, 3.911, 22.089], [0.746, 9.16, 23.901], [6.583, 8.759, 18.411], [10.1, 0.409, 23.481], [10.36, 9.964, 19.278], [4.176, 0.89, 15.584], [2.184, 9.159, 22.374], [4.659, 7.744, 17.537], [8.805, 5.661, 23.856], [2.042, 9.131, 16.35], [8.561, 5.85, 16.595], [7.366, 2.004, 20.217], [10.205, 6.942, 17.177], [7.109, 4.405, 17.526], [6.491, 9.257, 16.262], [3.283, 2.083, 17.22], [6.974, 2.494, 18.272], [8.848, 7.404, 21.896], [3.554, 9.157, 23.847], [8.848, 0.405, 21.898], [0.746, 2.16, 23.902], [8.696, 0.382, 19.759], [9.098, 1.99, 18.314], [2.646, 4.44, 14.929], [6.32, 0.412, 22.088], [3.595, 3.907, 21.891], [1.067, 3.909, 22.086], [4.848, 7.409, 23.476], [4.784, 3.212, 14.31], [7.436, 9.16, 22.381], [2.182, 2.16, 22.373], [1.483, 1.222, 17.832], [5.994, 2.16, 23.902], [2.531, 9.286, 20.183], [4.74, 5.636, 19.255], [2.355, 5.648, 20.2], [4.847, 0.408, 23.474], [10.1, 3.909, 23.48], [1.266, 5.745, 17.859], [1.949, 2.758, 15.874], [1.069, 7.409, 22.088], [6.321, 7.411, 22.09], [3.494, 3.945, 19.797], [4.848, 3.909, 23.475], [5.994, 5.659, 23.903], [10.102, 4.504, 17.367], [7.914, 0.276, 15.954], [4.689, 8.347, 14.562], [7.434, 2.161, 22.38], [3.553, 2.158, 23.844], [3.555, 5.661, 23.845], [0.748, 5.658, 23.9], [10.1, 7.409, 23.48], [7.261, 0.252, 18.122], [3.612, 7.43, 19.713], [3.597, 7.405, 21.889], [2.806, 2.102, 20.269], [3.723, 0.073, 17.924], [8.845, 3.908, 21.898], [7.435, 5.66, 22.382], [5.994, 9.162, 23.902], [0.095, 2.544, 17.109], [7.665, 9.207, 20.125], [5.404, 5.691, 17.279], [3.175, 5.22, 13.22], [2.392, 7.358, 11.959], [6.701, 3.652, 14.878], [2.037, 9.766, 13.29], [9.722, 6.021, 13.344], [7.541, 10.155, 13.929], [2.181, 5.896, 16.179], [0.128, 8.349, 15.668], [1.543, 9.688, 18.404], [8.712, 7.225, 14.969], [9.536, 9.853, 16.444], [4.14, 0.393, 19.939], [6.62, 7.864, 14.435], [7.749, 2.23, 13.386], [4.247, 4.216, 16.581], [8.548, 4.558, 14.787], [2.019, 7.541, 18.486], [9.848, 2.921, 13.745], [4.882, 2.555, 18.678], [0.657, 7.596, 13.83], [7.323, 6.978, 17.838]]}, "structure_after_r2SCAN": {"cell_angstrom": [10.5, 10.5, 29.0], "elements": "O O O Si O O Si O O Si Si Si O O Si Si O Si O Si O Si Si Si O O Si O Si O O O Si Si O O Si O O Si O O Si O O O O O O O O O O Si O Si Si O O Si O O O O O O O O Si O O O O Hf Hf O O O O O O O O Hf Hf O O Hf O O O Hf O O O O Hf Hf O O O O Hf O Hf O O O Hf O Hf Hf O O O O O Hf Hf Hf O O O Hf Hf O O Hf O Hf O O O Hf O Hf O O O O Hf O Hf O Zr O O In O In O O In Zr O O In Zr O O O O Zr O O O", "tags": "0110111100111100010000100000110111010111101111010000110011100111100010102121122122212112121111111122221112222122121112211221221112222211211222111111111111111111111111", "positions_angstrom": [[9.99, 1.163, 5.294], [7.262, 0.703, 11.157], [6.969, 2.041, 16.094], [6.334, 0.602, 7.084], [10.34, 8.167, 9.218], [6.867, 7.207, 12.491], [7.113, 0.845, 12.764], [0.305, 9.026, 11.577], [8.33, 4.993, 7.787], [7.31, 4.896, 9.051], [0.121, 1.506, 9.072], [4.485, 9.069, 9.61], [8.272, 9.009, 10.402], [0.188, 2.684, 10.178], [10.016, 8.405, 7.675], [2.273, 7.023, 6.904], [2.165, 5.665, 6.006], [6.101, 7.043, 11.063], [5.89, 4.426, 8.37], [10.462, 2.546, 6.083], [2.137, 4.033, 8.076], [7.879, 7.685, 5.861], [3.268, 5.94, 11.755], [8.198, 4.75, 6.17], [9.816, 9.944, 7.174], [5.176, 10.099, 6.532], [4.969, 8.501, 6.754], [7.59, 0.715, 6.066], [1.909, 0.769, 12.675], [6.948, 6.26, 9.899], [8.616, 7.689, 7.298], [0.448, 1.366, 12.938], [9.883, 4.09, 10.389], [9.677, 8.213, 10.69], [2.608, 6.528, 8.429], [8.281, 3.984, 10.002], [9.007, 10.452, 5.849], [9.842, 4.236, 12.014], [2.605, 5.014, 10.598], [7.904, -0.01, 9.835], [2.854, 8.958, 9.895], [3.49, 7.952, 6.31], [1.451, 8.389, 12.545], [5.508, 8.555, 10.746], [9.311, 0.681, 9.494], [2.971, 1.744, 13.39], [8.546, 9.016, 5.097], [9.681, 1.924, 15.458], [6.987, 0.029, 8.449], [0.841, 7.789, 6.953], [8.214, 6.169, 5.327], [1.482, 3.083, 5.723], [4.793, 6.137, 11.301], [4.445, 1.654, 13.994], [6.249, 7.796, 6.016], [5.566, 3.624, 6.972], [1.887, 5.22, 9.168], [2.207, 3.77, 18.12], [1.451, 0.578, 8.871], [2.477, 4.132, 6.491], [10.492, 2.224, 7.666], [5.508, 0.912, 13.05], [2.385, 0.844, 11.157], [4.286, 0.216, 9.377], [9.446, 6.843, 11.456], [5.664, 2.043, 7.284], [4.088, 3.887, 6.343], [4.992, 8.235, 8.343], [2.673, 0.092, 9.789], [6.736, 4.058, 5.923], [0.277, 5.182, 9.538], [9.41, 3.754, 5.74], [3.766, 0.388, 21.666], [4.161, 9.224, 16.001], [2.353, 5.645, 22.151], [6.426, 5.978, 15.303], [0.726, 4.379, 14.228], [8.974, 2.146, 23.63], [8.976, 9.142, 23.632], [5.256, 8.936, 19.588], [1.238, 0.395, 21.866], [6.489, 3.896, 21.866], [0.916, 9.146, 23.678], [6.735, 8.761, 18.235], [10.27, 0.394, 23.258], [10.516, 9.936, 19.132], [4.27, 0.852, 15.436], [2.354, 9.145, 22.151], [4.767, 7.71, 17.396], [8.975, 5.646, 23.633], [2.158, 9.106, 16.209], [8.685, 5.798, 16.516], [7.498, 1.979, 20.03], [10.286, 6.938, 17.125], [7.227, 4.398, 17.432], [6.582, 9.254, 16.103], [3.395, 2.01, 17.072], [7.114, 2.479, 18.104], [9.017, 7.389, 21.673], [3.724, 9.143, 23.624], [9.018, 0.39, 21.675], [0.916, 2.146, 23.679], [8.858, 0.369, 19.558], [9.252, 1.973, 18.173], [2.726, 4.451, 14.888], [6.49, 0.397, 21.865], [3.764, 3.892, 21.668], [1.236, 3.895, 21.863], [5.017, 7.395, 23.252], [4.838, 3.205, 14.215], [7.606, 9.146, 22.158], [2.352, 2.146, 22.15], [1.609, 1.187, 17.676], [6.164, 2.145, 23.679], [2.718, 9.288, 19.998], [4.878, 5.613, 19.129], [2.454, 5.626, 19.96], [5.017, 0.394, 23.251], [10.27, 3.894, 23.257], [1.331, 5.736, 17.852], [2.085, 2.71, 15.727], [1.239, 7.394, 21.865], [6.491, 7.396, 21.867], [3.602, 3.921, 19.576], [5.017, 3.895, 23.252], [6.164, 5.645, 23.68], [10.187, 4.493, 17.293], [8.049, 0.293, 15.786], [4.786, 8.271, 14.432], [7.604, 2.146, 22.157], [3.722, 2.143, 23.621], [3.724, 5.646, 23.622], [0.917, 5.644, 23.677], [10.27, 7.394, 23.257], [7.41, 0.249, 17.928], [3.774, 7.434, 19.506], [3.766, 7.391, 21.666], [2.951, 2.076, 20.048], [3.852, 0.018, 17.761], [9.015, 3.893, 21.675], [7.605, 5.646, 22.159], [6.164, 9.147, 23.679], [0.254, 2.56, 17.003], [7.836, 9.186, 19.911], [5.528, 5.681, 17.164], [3.234, 5.246, 13.187], [2.457, 7.347, 11.857], [6.767, 3.676, 14.733], [2.124, 9.728, 13.202], [9.798, 5.993, 13.289], [7.642, 10.15, 13.794], [2.229, 5.868, 16.154], [0.25, 8.296, 15.595], [1.698, 9.67, 18.262], [8.801, 7.192, 14.892], [9.628, 9.827, 16.277], [4.386, 0.418, 19.741], [6.731, 7.83, 14.355], [7.831, 2.23, 13.298], [4.337, 4.213, 16.513], [8.646, 4.533, 14.707], [2.146, 7.551, 18.345], [9.937, 2.902, 13.669], [5.022, 2.478, 18.513], [0.764, 7.532, 13.76], [7.419, 6.959, 17.686]]}, "run_times": ["melt and quench of 2 cells with the learned potential PET-MAD, 64 runs (166 atoms): 2,356 to 4,833 s each on 4 vCPUs (AMD EPYC, Intel Xeon).", "r²SCAN relaxation, 128 runs (166 atoms): 92 to 1,070 s each on 16 vCPUs (AMD EPYC, Intel Xeon).", "HSE06 single point, 4 runs (166 atoms): 469 to 972 s each on 16 vCPUs (AMD EPYC, Intel Xeon)."]}